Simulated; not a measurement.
{"formula": "ZrMo2O8", "space_group": "C2/m", "property": "vacancy", "of": {"defect": "Mo vacancy", "charge": 0}, "method": {"name": "r²SCAN+rVV10 supercell, relaxed in a fixed cell", "program": "dft", "known_error": "In 25 pure metals the vacancy's energy was 0.3 eV from the measured one on average and up to 1.1 eV off, and five vacancies other than O's in compounds with a gap were 0.2 to 1.1 eV too low; no alloy or metallic compound was checked, and of magnetic compounds only two oxides, whose O vacancies were 0.3 and 0.9 eV too high."}, "notes": ["Those differ slightly, which adds to the error of any difference between the runs, and can by itself fail a check.", "It is in a supercell of 66 atoms that repeats every 10.3 Å.", "In the compound the chemical potential of Mo is at most its element's, and wherever it is lower, the vacancy costs less by as much.", "Only the neutral defect was calculated, though in a crystal with a gap a charged one may cost less.", "The remaining notes are on the crystal's structure and ground state.", "In a wide-gap oxide of Ti, V, Nb, Ta, Mo or W, the gap in r²SCAN+rVV10 is typically 0 to 15% below the measured edge of absorption, by our tests."], "caution": "The crystal's structure or ground state is in some doubt; see the notes after the results.", "structure": {"cell": {"a": 9.713, "b": 6.024, "c": 5.383, "beta": 94.35}, "sites": [["Zr", "2a", 0, 0, 0], ["Mo", "4i", 0.3452, 0, 0.3172], ["O", "4i", 0.1612, 0, 0.284], ["O", "4i", 0.3882, 0, 0.6325], ["O", "8j", 0.107, 0.2446, 0.8243]], "relaxed_in": "r²SCAN+rVV10", "starting_structure": "a calculated one from the Materials Project"}, "values": {"formation_energy_with_its_atom_put_in_its_element_eV": 11.58, "the_same_with_no_atom_moved_eV": 17.95, "element_as": "bcc Mo (space group Im-3m)", "change_of_net_moment_muB": 2.0}, "ground_state": {"method": "r²SCAN+rVV10", "program": "dft", "energy_above_hull_meV_per_atom": 26, "magnetic_order": "none"}, "notes_on_the_results": {"notes": ["Relaxing moves the nearest atoms: 4 O by between 0.45 Å inwards and 0.05 Å outwards. That counts only the distance from the site, and the whole move is up to 1.73 Å. The distances that shorten by 0.4 Å or more, to under 3.6 Å, are 1 O–O from 2.90 to 1.20 Å, 1 O–O from 2.82 to 1.38 Å, 1 O–Zr from 4.16 to 3.24 Å, 2 O–Zr from 4.76 to 3.39 Å, 1 O–O from 4.21 to 3.22 Å, 1 O–O from 4.51 to 3.41 Å and 2 more, which may include new bonds.", "The crystal's gap in r²SCAN+rVV10 is 3.31 eV, and the vacancy leaves 4.0 electrons in it, about 1.1 eV above the valence band, and 2.0 empty states in it, about 2.7 eV above the valence band.", "A learned potential (PET-OMat) gave DFT its first guess. It also pushed the atoms around this vacancy to look for other minima, and the lowest that it reached in that way led DFT to a higher form. Six further starting structures for DFT had a new bond or two between the vacancy's anions. Those gave no clearly lower form. The lowest form with a new pair of O that had no moment was also relaxed with spin started on those atoms. That gave no clearly lower form. Each guess in which two O had paired was also relaxed with spin on them from its first step. That gave the lowest form. Such a search can miss a still lower form. Also relaxed: the same site from a starting structure with spin on its paired O, 0.13 eV higher (its largest move is O's 2.77 Å, its shortest new contact is O–O at 1.29 Å and its highest filled level lies about 1.5 eV above the valence band); the same site from a starting structure with bonded anions, 0.49 eV higher (its largest move is O's 1.77 Å, its shortest new contact is O–O at 1.39 Å and its highest filled level lies about 1.2 eV above the valence band); the same site from a pushed guess, 0.53 eV higher (its largest move is O's 1.63 Å, its shortest new contact is O–O at 1.38 Å and its highest filled level lies about 1.0 eV above the valence band); the same site from a starting structure with bonded anions, 0.75 eV higher; the same site from its first guess, 0.92 eV higher; the same site from a starting structure with bonded anions, 1.56 eV higher. Part of that comparison is only on the relaxation's coarser k-points.", "The remaining notes are on the crystal's structure and ground state.", "The crystal's relaxation moved far from the starting structure.", "The crystal lies 26 meV per atom above another structure of this formula, a measured one (COD 1540280) in space group C2/c."]}, "run_times": {"this_property": ["The learned potential PET-OMat, relaxations of a supercell with a vacancy (65 atoms, 1 defect position): 2.0 min on 16 vCPUs (AMD EPYC).", "r²SCAN+rVV10 relaxation in a fixed cell, 17 runs (8 k-points): from 32 s (66 atoms, 7 steps) to 5.5 min (65 atoms, spin-polarised, 20 steps) on 16 vCPUs, summing to 39 min.", "r²SCAN+rVV10 single point, 22 runs (65 atoms): from 15 s (8 k-points) to 9.3 min (3×3×3 k-mesh, spin-polarised) on 16 vCPUs, summing to 24 min.", "r²SCAN+rVV10 single point, 7 runs: from 8 s (11 atoms, 48 k-points) to 6.8 min (65 atoms, 8 k-points, spin-polarised) on 4 vCPUs, summing to 21 min.", "r²SCAN+rVV10 single point, with its SCF unconverged (65 atoms, 8 k-points, spin-polarised): 48 min on 4 vCPUs (Intel Xeon).", "r²SCAN+rVV10 single point, 2 runs (65 atoms, 8 k-points, spin-polarised): 2.6 to 10 min each on 16 vCPUs (Intel Xeon).", "r²SCAN+rVV10 single point (65 atoms, 8 k-points, spin-polarised): 15 min on 4 vCPUs (Intel Xeon).", "Together these used 26 vCPU-hours.", "Its runs, timed or not, include those on the perfect crystal, but not any shared ones behind its element's energy."]}}